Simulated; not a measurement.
{"material": "amorphous SiO₂/largely crystalline HfO₂ with an oxide layer of 75% Tb and 25% Ca", "family": "dipole layers between amorphous silica and largely crystalline hafnia", "design": {"dopant": "Tb", "codopant": "Ca", "share": 25}, "added_cations_1e14_per_cm2": {"Ca": 1.81, "Tb": 5.44}, "method": "Learned potentials made this structure. NEP89 quenched the two films, and PET-MAD relaxed them, and then, with every mass set to 25 u, melted the middle of the stack at 5000 K, held it at 3200 K for 4.5 ps, cooled it to 1400 K in 9 ps and then to 100 K, and relaxed it. r²SCAN in our DFT code at 500 eV (PAW, Γ point, dipole correction) then relaxed it for up to 12 steps, towards 0.12 eV/Å. Atoms tagged 0 stayed where the potentials put them, and those tagged 2 moved as one body. The undoped stacks' and crystalline oxides' values were calculated beforehand in our DFT code, with the same PAW files. A threshold shift is the vacuum step of a blank, which is the same stack with a layer of HfO₂, less this stack's. The learned potential is poor for open 4f shells, so it melted Y in place of Tb, and only the DFT relaxation tells the two apart. There Tb is trivalent, with its 4f electrons held in the core, so their levels are left out of the gap.", "check_against_measurements": "This method missed its check: for six elements, differences between mean shifts were 0.32 V off, where 0.25 was allowed and predicting no change gives 0.44. That supports a large change's direction, and not its size. The other quantities are unchecked. No measured shift was compared for Ca. No measured shift was compared for Tb.", "limits": "There is no silicon channel, gate metal or fixed charge, and the layer was put at the interface by hand. The potentials have no explicit long-range electrostatics. PET-MAD's energies favour large dipoles more than r²SCAN's do, so it probably exaggerates differences between layers. The slab's free faces can set its gap. The melt's height is fixed by an assumed volume for each oxide, which the added thickness mostly repeats.", "note": "This is one small glass. Its step scatters from glass to glass by 0.6 to 1.2 V, depending on the layer, so only the mean of many is a prediction. A state's shares are as our DFT code divides it among the atoms, and another division would give other shares.", "caution": "Some of these results are doubtful; see the notes after them.", "zero_of_the_shifts": "The blank only adds HfO₂ to HfO₂, which should shift nothing, yet its vacuum step lies 0.26 ± 0.05 V from that of the stack with no layer, for an unknown cause. So the zero of these shifts is unsure by about that much, and those from the blank were mostly more negative than the measured ones.", "threshold_shift_of_all_cells_V": {"mean": -0.544, "standard_error": 0.074, "cells": 127, "mean_from_the_stack_with_no_layer": -0.282}, "r2SCAN": {"vacuum_step_hafnia_less_silica_eV": -2.604, "slab_gap_eV": 3.03, "highest_filled_state_shares": {"O": 0.95, "Si": 0.02, "Hf": 0.01, "Tb": 0.01, "Ca": 0.01}, "lowest_empty_state_shares": {"O": 0.41, "Si": 0.0, "Hf": 0.59, "Tb": 0.0, "Ca": 0.0}, "threshold_shift_V": 0.902, "largest_force_left_eV_per_angstrom": 0.539, "dopants": {"Ca": {"effective_coordination_number": 4.03, "oxygen_bond_angstrom": 2.239, "share_of_its_oxygens_on_Si": 0.67, "share_of_its_oxygens_on_Hf": 0.44}, "Tb": {"effective_coordination_number": 5.94, "oxygen_bond_angstrom": 2.287, "share_of_its_oxygens_on_Si": 0.49, "share_of_its_oxygens_on_Hf": 0.74}}, "Si_O_Si_bridges": 40, "oxygens_on_one_Si": 16, "O_O_bonds": 0}, "structure_from_the_learned_potentials": {"cell_angstrom": [10.5, 10.5, 29.0], "elements": "O O O O O Si Si Si Si O Si Si O O O O O O O O Si Si O O Si Si O O O O Si O O Si Si O O Si O O Si Si Si Si O Si O O O O O O Si Si O O O Si O O O O O Si O O O O O Si O O Hf O Hf Hf Hf Hf O O O O O O O O O O O Hf O O O O O O O O O O O O O O Hf Hf Hf O O O O O Hf Hf Hf O O O O O Hf Hf Hf Hf Hf Hf O Hf O Hf Hf O O O O O Hf Hf O O Hf O O O O Tb Tb Ca Tb O O O O Tb O Ca O Tb O Tb O O O", "tags": "0110100111100100111001010110001111000011111110111000011100000000001110012211112111212112212221211212122112122121212112121221222211221111212221121111111111111111111", "positions_angstrom": [[1.5, 6.109, 8.715], [9.677, 3.27, 15.708], [10.071, 9.751, 12.253], [9.453, 1.032, 5.388], [8.127, 8.361, 11.239], [4.208, 8.184, 6.394], [9.647, 2.476, 6.183], [6.175, 4.93, 11.968], [9.47, 9.208, 10.831], [3.745, 9.398, 10.558], [7.999, 4.772, 9.615], [3.072, 6.487, 8.582], [7.533, 4.379, 8.085], [0.58, 4.937, 10.975], [8.498, 3.562, 5.77], [2.8, 2.696, 7.708], [2.252, 1.49, 10.043], [9.885, 4.179, 13.165], [5.539, 7.833, 11.643], [9.347, 2.106, 7.746], [7.524, 4.675, 6.498], [10.085, 3.826, 11.557], [7.769, 8.031, 7.827], [1.743, 0.601, 12.66], [6.704, 9.218, 7.857], [10.465, 6.788, 9.09], [7.136, 6.14, 12.641], [3.265, 4.152, 5.623], [8.193, 6.123, 6.114], [9.105, 8.671, 5.587], [0.578, 10.262, 13.451], [6.726, 3.602, 12.682], [9.198, 0.035, 9.859], [1.759, 1.83, 11.569], [9.963, 10.041, 5.9], [0.976, 9.902, 5.38], [5.645, 8.907, 6.672], [2.952, 1.328, 8.572], [2.661, 3.03, 12.209], [1.486, 6.614, 16.083], [7.024, 7.777, 12.302], [4.008, 7.945, 11.175], [9.246, 1.678, 15.349], [5.357, 5.524, 16.317], [9.127, 5.934, 9.456], [2.338, 2.895, 6.151], [8.158, 1.882, 14.207], [3.695, 6.699, 10.068], [6.572, 5.073, 10.372], [3.351, 7.867, 7.747], [0.69, 3.065, 6.019], [9.98, 10.101, 7.522], [4.397, 5.188, 6.261], [5.032, 10.294, 10.014], [5.906, 9.151, 9.24], [4.607, 4.972, 12.394], [5.934, 4.643, 6.058], [2.359, 10.478, 5.995], [3.961, 5.355, 7.83], [3.424, 9.337, 5.574], [2.252, 0.192, 7.628], [2.692, 1.472, 5.401], [4.458, 0.77, 8.836], [8.807, 7.499, 6.72], [10.143, 7.243, 7.583], [4.354, 6.725, 5.646], [10.48, 8.092, 10.099], [8.743, 3.71, 10.607], [5.794, 0.553, 11.143], [9.003, 0.622, 8.304], [7.481, 0.161, 7.874], [2.976, 7.492, 12.301], [4.186, 5.002, 23.191], [5.336, 3.251, 23.616], [10.107, 8.462, 19.667], [3.393, 3.552, 14.136], [1.99, 6.758, 18.02], [5.211, 1.482, 16.134], [0.086, 3.26, 23.62], [1.098, 10.221, 20.028], [3.282, 8.351, 18.34], [6.828, 5.785, 15.673], [2.894, 3.258, 23.566], [4.64, 6.984, 16.109], [5.656, 5.002, 21.802], [2.078, 5.255, 13.748], [9.1, 10.248, 19.259], [5.655, 8.504, 21.799], [0.082, 10.259, 23.615], [7.548, 10.229, 17.83], [8.14, 10.258, 23.565], [8.182, 8.508, 21.608], [5.657, 1.505, 21.797], [3.26, 5.336, 18.449], [2.891, 10.255, 23.562], [6.379, 10.233, 20.015], [5.782, 4.956, 17.848], [2.935, 1.51, 21.607], [8.466, 8.823, 16.706], [2.933, 8.509, 21.603], [1.961, 3.36, 15.549], [5.333, 10.254, 23.612], [5.331, 6.752, 23.614], [0.634, 5.014, 17.977], [4.817, 4.863, 19.634], [1.521, 10.26, 22.089], [5.053, 1.51, 19.739], [8.184, 5.006, 21.61], [0.082, 6.756, 23.616], [7.07, 8.573, 13.683], [8.139, 6.761, 23.565], [9.164, 3.244, 19.218], [6.775, 3.254, 22.09], [10.285, 1.543, 19.625], [1.524, 3.261, 22.091], [3.844, 3.004, 19.294], [5.486, 6.739, 20.065], [8.186, 1.51, 21.609], [3.825, 10.415, 19.639], [8.143, 3.258, 23.567], [5.025, 8.626, 19.529], [4.184, 8.503, 23.188], [9.434, 8.507, 23.193], [10.186, 4.998, 19.674], [6.77, 6.754, 22.091], [9.437, 5.006, 23.194], [2.89, 6.759, 23.558], [4.189, 1.504, 23.191], [6.196, 8.667, 17.995], [0.472, 4.764, 14.921], [6.772, 10.255, 22.09], [0.405, 8.509, 21.803], [6.301, 3.333, 19.992], [9.162, 6.741, 19.417], [0.688, 8.604, 17.925], [4.392, 4.466, 15.584], [9.438, 1.509, 23.194], [2.322, 10.236, 18.32], [0.407, 1.513, 21.803], [2.935, 5.004, 21.605], [1.52, 6.758, 22.087], [1.149, 6.802, 19.966], [6.222, 10.351, 15.967], [0.405, 5.008, 21.801], [6.543, 2.986, 15.972], [6.596, 8.106, 15.723], [7.89, 4.234, 14.398], [6.414, 1.351, 12.974], [10.248, 8.029, 15.771], [0.961, 1.362, 18.076], [1.061, 3.239, 20.027], [3.481, 1.072, 17.235], [4.458, 1.856, 14.329], [2.539, 5.358, 11.611], [9.538, 6.108, 15.082], [2.916, 7.338, 14.492], [8.679, 1.198, 16.839], [2.185, 3.252, 17.83], [6.216, 1.455, 18.106], [7.415, 3.306, 17.857], [1.113, 8.968, 14.294], [10.381, 0.652, 14.686], [0.225, 2.331, 11.46]]}, "structure_after_r2SCAN": {"cell_angstrom": [10.5, 10.5, 29.0], "elements": "O O O O O Si Si Si Si O Si Si O O O O O O O O Si Si O O Si Si O O O O Si O O Si Si O O Si O O Si Si Si Si O Si O O O O O O Si Si O O O Si O O O O O Si O O O O O Si O O Hf O Hf Hf Hf Hf O O O O O O O O O O O Hf O O O O O O O O O O O O O O Hf Hf Hf O O O O O Hf Hf Hf O O O O O Hf Hf Hf Hf Hf Hf O Hf O Hf Hf O O O O O Hf Hf O O Hf O O O O Tb Tb Ca Tb O O O O Tb O Ca O Tb O Tb O O O", "tags": "0110100111100100111001010110001111000011111110111000011100000000001110012211112111212112212221211212122112122121212112121221222211221111212221121111111111111111111", "positions_angstrom": [[1.5, 6.109, 8.715], [9.881, 3.254, 15.659], [10.134, 9.737, 12.22], [9.453, 1.032, 5.388], [8.131, 8.42, 11.174], [4.208, 8.184, 6.394], [9.647, 2.476, 6.183], [6.279, 4.936, 11.963], [9.506, 9.222, 10.796], [3.739, 9.39, 10.518], [8.033, 4.755, 9.603], [3.072, 6.487, 8.582], [7.533, 4.379, 8.085], [0.677, 4.846, 10.867], [8.498, 3.562, 5.77], [2.8, 2.696, 7.708], [2.231, 1.484, 10.01], [10.062, 4.244, 13.111], [5.525, 7.826, 11.658], [9.347, 2.106, 7.746], [7.524, 4.675, 6.498], [10.167, 3.802, 11.521], [7.769, 8.031, 7.827], [1.878, 0.538, 12.569], [6.704, 9.218, 7.857], [10.472, 6.792, 9.082], [7.238, 6.181, 12.539], [3.265, 4.152, 5.623], [8.193, 6.123, 6.114], [9.105, 8.671, 5.587], [0.722, 10.206, 13.359], [6.893, 3.624, 12.637], [9.223, 0.067, 9.863], [1.81, 1.797, 11.538], [9.963, 10.041, 5.9], [0.976, 9.902, 5.38], [5.645, 8.907, 6.672], [2.952, 1.328, 8.572], [2.768, 2.979, 12.134], [1.729, 6.56, 15.857], [7.05, 7.81, 12.231], [4.019, 7.936, 11.107], [9.496, 1.672, 15.224], [5.434, 5.364, 16.272], [9.143, 5.936, 9.477], [2.338, 2.895, 6.151], [8.437, 1.887, 14.062], [3.796, 6.672, 10.018], [6.597, 5.039, 10.355], [3.351, 7.867, 7.747], [0.69, 3.065, 6.019], [9.98, 10.101, 7.522], [4.397, 5.188, 6.261], [5.032, 10.283, 9.991], [5.906, 9.13, 9.238], [4.723, 4.933, 12.48], [5.934, 4.643, 6.058], [2.359, 10.478, 5.995], [3.961, 5.355, 7.83], [3.424, 9.337, 5.574], [2.252, 0.192, 7.628], [2.692, 1.472, 5.401], [4.458, 0.77, 8.836], [8.807, 7.499, 6.72], [10.143, 7.243, 7.583], [4.354, 6.725, 5.646], [10.503, 8.102, 10.08], [8.808, 3.688, 10.582], [5.801, 0.518, 11.124], [9.003, 0.622, 8.304], [7.481, 0.161, 7.874], [2.931, 7.448, 12.16], [4.769, 4.98, 22.956], [5.919, 3.229, 23.381], [10.64, 8.422, 19.432], [3.619, 3.488, 13.974], [2.583, 6.739, 17.683], [5.574, 1.508, 15.937], [0.669, 3.239, 23.385], [1.603, 10.196, 19.814], [3.693, 8.367, 18.218], [6.657, 5.786, 15.287], [3.477, 3.236, 23.332], [4.529, 6.763, 16.259], [6.24, 4.98, 21.567], [2.293, 5.217, 13.663], [9.587, 10.201, 19.032], [6.238, 8.482, 21.565], [0.666, 10.238, 23.38], [7.886, 10.19, 17.71], [8.724, 10.236, 23.331], [8.766, 8.486, 21.373], [6.24, 1.483, 21.562], [3.672, 5.289, 18.389], [3.474, 10.233, 23.328], [6.877, 10.21, 19.796], [6.208, 4.949, 17.697], [3.518, 1.488, 21.373], [8.686, 8.753, 16.554], [3.516, 8.487, 21.368], [2.125, 3.212, 15.272], [5.916, 10.232, 23.378], [5.914, 6.73, 23.38], [1.136, 4.933, 17.657], [5.272, 4.833, 19.487], [2.104, 10.238, 21.855], [5.518, 1.503, 19.567], [8.767, 4.984, 21.376], [0.665, 6.735, 23.381], [7.104, 8.604, 13.61], [8.722, 6.739, 23.331], [9.691, 3.228, 19.02], [7.358, 3.232, 21.856], [10.765, 1.521, 19.409], [2.108, 3.239, 21.857], [4.345, 2.974, 19.089], [5.909, 6.724, 19.898], [8.769, 1.488, 21.374], [4.28, 10.442, 19.406], [8.726, 3.236, 23.332], [5.399, 8.613, 19.409], [4.767, 8.481, 22.954], [10.017, 8.485, 22.959], [10.785, 4.967, 19.394], [7.354, 6.732, 21.856], [10.02, 4.985, 22.96], [3.473, 6.737, 23.324], [4.772, 1.482, 22.956], [6.476, 8.65, 17.834], [0.715, 4.748, 14.899], [7.355, 10.234, 21.855], [0.989, 8.487, 21.569], [6.814, 3.3, 19.798], [9.707, 6.705, 19.157], [1.158, 8.581, 17.669], [4.446, 4.169, 15.804], [10.021, 1.488, 22.96], [2.761, 10.233, 18.09], [0.99, 1.491, 21.569], [3.518, 4.982, 21.371], [2.103, 6.736, 21.852], [1.7, 6.774, 19.711], [6.507, 10.33, 15.825], [0.988, 4.986, 21.567], [6.863, 3.062, 15.82], [6.765, 8.049, 15.654], [8.101, 4.282, 14.321], [6.736, 1.361, 12.774], [10.493, 7.976, 15.674], [1.392, 1.34, 17.852], [1.597, 3.218, 19.804], [3.851, 1.075, 16.985], [4.787, 1.881, 14.142], [2.635, 5.281, 11.499], [9.672, 6.02, 15.139], [3.116, 7.318, 14.294], [8.958, 1.18, 16.717], [2.727, 3.21, 17.517], [6.599, 1.44, 17.901], [7.887, 3.25, 17.676], [1.295, 8.904, 14.148], [10.601, 0.601, 14.615], [0.27, 2.287, 11.518]]}, "notes_on_the_results": {"known_limit": "Where our DFT code holds a lanthanide's 4f shell in the core, it uses pslibrary's PAW files with an added f projector. That projector was set by agreement with VASP, so a repeat in VASP isn't wholly independent. "}, "run_times": ["melt and quench of 2 cells with the learned potential PET-MAD, 64 runs (163 atoms): 2,043 to 5,479 s each on 4 vCPUs (AMD EPYC, Intel Xeon).", "r²SCAN relaxation in our DFT code, 127 runs (163 atoms): 131 to 1,026 s each on 16 vCPUs (AMD EPYC, Intel Xeon).", "HSE06 single point in our DFT code, 4 runs (163 atoms): 568 to 912 s each on 16 vCPUs (AMD EPYC, Intel Xeon)."]}